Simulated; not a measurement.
{"formula": "CsNa2AuO2", "space_group": "Pnnm", "property": "effective masses", "method": {"name": "r²SCAN without spin–orbit coupling or phonons, as the bare bands' conductivity masses, averaged over each edge's carriers at 300 K", "program": "The DFT code and BoltzTraP2 26.3.1", "known_error": "We have no test on bands as narrow as its holes', whose masses depend strongly on the functional, and whose real carriers often hop as small polarons, while in our tests the electrons' masses of 12 semiconductors were 8% off HSE06's."}, "notes": ["A carrier's mass is the harmonic mean over directions.", "The distance to the next band is the least at one k-point, among the states within 0.1 eV of the edge.", "Spin–orbit coupling on its heavy atoms can change the masses markedly.", "Coordinates of k are in the reciprocal axes of the conventional cell.", "The remaining notes are on the crystal's structure and ground state.", "In our tests on compounds of Rh, Ir, Pd, Pt or Au with oxygen or a halogen, the gap in r²SCAN was typically 30 to 50% narrower than HSE06's, which may itself be too wide.", "With spin–orbit coupling a gap in r²SCAN is usually too narrow, so it needn't be nearer the real one than the gap without."], "values": {"electron_mass_mₑ": 0.61, "electron_masses_by_direction_mₑ": {"along c": 0.34, "along a": 0.52, "along b": 12}, "electron_density_of_states_mass_mₑ": 2.0, "effective_density_of_conduction_states_at_300_K_per_cm3": 7.2e+19, "conduction_bottom_at": "near k = (0, 0.01, 0.47)", "distance_to_the_next_conduction_band_eV": 0.0, "hole_mass_mₑ": 8.7, "hole_masses_by_direction_mₑ": {"along b": 7.2, "along a": 8.1, "along c": 12}, "hole_density_of_states_mass_mₑ": 12, "effective_density_of_valence_states_at_300_K_per_cm3": 1.1e+21, "valence_top_at": "zone-boundary point k = (0, 0.5, 0.5)", "distance_to_the_next_valence_band_eV": 0.0}, "structure": {"cell": {"a": 5.838, "b": 9.883, "c": 4.143}, "sites": [["Cs", "2a", 0, 0, 0], ["Na", "4g", 0.4665, 0.2217, 0], ["Au", "2c", 0, 0.5, 0], ["O", "4g", 0.1937, 0.6686, 0]], "relaxed_in": "r²SCAN", "starting_structure": "a calculated one, made by putting other elements into a structure from the Materials Project or the Crystallography Open Database and relaxing it with the learned potential PET-OMat"}, "ground_state": {"method": "r²SCAN", "program": "dft", "energy_above_hull_meV_per_atom": 0, "magnetic_order": "none"}, "notes_on_the_results": {"notes": ["The conduction band comes within 0.02 eV of its bottom at the zone-boundary point k = (0, 0.5, 0.5) too.", "Two bands meet at the valence top, to within 5 meV."]}, "run_times": {"this_property": ["r²SCAN single point with band energies, 2 runs (12 atoms, 40 k-points): 8 s (bands at 1 k-point) and 15 s (bands at 48 k-points) on 4 vCPUs (AMD EPYC).", "r²SCAN single point with band energies, 5 runs (12 atoms, 40 k-points): from 8 s (bands at 239 k-points) to 13 s (bands at 320 k-points) on 16 vCPUs (AMD EPYC), summing to 53 s.", "BoltzTraP2, band interpolation and Boltzmann transport (12 atoms, 6 bands, 759 irreducible k-points): 25 s on 4 vCPUs (AMD EPYC).", "Together these used 17 vCPU-minutes."]}}